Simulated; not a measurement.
{"formula": "Pd2Pt4Bi", "space_group": "C2/m", "property": "electric field gradients and quadrupole couplings", "method": {"name": "r²SCAN", "program": "our DFT code", "known_error": "These runs use's own PAW data, which differ from the ground state's."}, "notes": ["Spin–orbit coupling is left out, which can move the gradients at and beside Pt and Bi. In our tests it moved some heavy elements' by next to nothing, and Bi's in Bi₂Se₃ by over half."], "caution": "Some of these results are doubtful; see the notes after them.", "structure": {"cell": {"a": 8.6, "b": 4.108, "c": 6.63, "beta": 100.71}, "sites": [["Pd", "4i", 0.2877, 0, 0.8572], ["Pt", "4i", 0.1444, 0, 0.4365], ["Pt", "4i", 0.4273, 0, 0.301], ["Bi", "2a", 0, 0, 0]], "relaxed_in": "r²SCAN", "starting_structure": "a calculated one from the Alexandria database"}, "values": {"sites": {"Pd": {"Vzz_1e21_V_per_m2": 3.83, "asymmetry": 0.89, "isotope": "105Pd", "quadrupole_coupling_size_MHz": 61.2, "highest_NQR_line_MHz": 16.5}, "Pt1": {"Vzz_1e21_V_per_m2": 4.22, "asymmetry": 0.01}, "Pt2": {"Vzz_1e21_V_per_m2": 4.63, "asymmetry": 0.88}, "Bi": {"Vzz_1e21_V_per_m2": 19.1, "asymmetry": 0.53, "Vzz_axis": "at 71° to its shortest bond (to Pd)", "isotope": "209Bi", "quadrupole_coupling_size_MHz": 195, "highest_NQR_line_MHz": 31.8}}}, "ground_state": {"method": "r²SCAN", "program": "our DFT code", "energy_above_hull_meV_per_atom": 47, "magnetic_order": "none"}, "notes_on_the_results": {"notes": ["The gradients are for atoms at rest. Vzz is the tensor's principal value of largest size. A coupling is the size of eQVzz/h, for the isotope's tabulated quadrupole moment Q (Stone, IAEA, INDC(NDS)-0833, 2021, and for Bi arXiv:2503.19488). A site's number counts its element's sites in the structure's order.", "By Löwdin's projections in our DFT code, Bi's p orbital along the axis of Vzz holds 0.99 electrons, and the two across it 1.04 each on average. These counts move charge from anions to cations, so they compare only between sites with like neighbours, and to about 0.03 electron. In our tests an imbalance of under 0.2 electron followed the gradient poorly.", "The gradient at Pd, Pt1 and Pt2 is what is left of large parts that cancel. In our repeats of gradients over 0.3 × 10²¹ V/m² that passed our other checks, our DFT code's and VASP's sizes differed by over a quarter at 3 of 36 sites of Pd.", "At Pd, Pt1 and Pt2, a coarser mesh of k-points may change the gradient by up to a quarter, or by 0.04 × 10²¹ V/m² where it is small.", "We haven't compared a gradient at Pt1 and Pt2 with measurement, so the known error doesn't cover it.", "Where the asymmetry is near 1, Vzz's sign and axis say little."]}, "run_times": {"this_property": ["Our DFT code, r²SCAN single point with electric field gradients (7 atoms, 3,520 k-points): 32 s on 16 vCPUs (Intel Xeon).", "Our DFT code, r²SCAN single point with electric field gradients on a coarser k-mesh as a check (7 atoms, 1,600 k-points): 3.4 min on 4 vCPUs (Intel Xeon).", "Our DFT code, r²SCAN single point (7 atoms, 784 k-points): 14 s on 16 vCPUs (AMD EPYC).", "Together these used 26 vCPU-minutes."]}}